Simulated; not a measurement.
{"formula": "BeO", "space_group": "Pm-3n", "property": "elastic stiffness", "method": {"name": "r²SCAN, from the stresses under strains of about 1% with the atoms relaxed, at 0 K", "program": "dft", "known_error": "In our tests of r²SCAN on semiconductors and insulators without moments, the bulk modulus was typically 6% from the measured one (167 crystals), and the shear modulus 4%, mostly too high (57)."}, "notes": ["The constants are the independent ones, in Voigt's notation.", "The first three moduli are a polycrystal's, as Hill's means of Reuss's and Voigt's bounds, and they give the sound speeds and the Debye temperature. The hydrostatic bulk modulus is a single crystal's, in the limit of zero pressure. The minimum conductivity is Cahill's estimate of what vibrations alone would carry in the same solid fully disordered, at high temperature, and isn't the crystal's.", "An elastically stable crystal can still have unstable vibrations.", "The remaining notes are on the crystal's structure and ground state.", "The gap in r²SCAN is typically 20 to 30% too narrow, by our tests."], "caution": "The crystal's structure or ground state is in some doubt; see the notes after the results.", "structure": {"cell": {"a": 4.642}, "sites": [["Be", "6c", 0.25, 0, 0.5], ["O", "6d", 0.25, 0.5, 0]], "relaxed_in": "r²SCAN", "starting_structure": "a calculated one from the Alexandria database"}, "values": {"bulk_modulus_GPa": 180, "shear_modulus_GPa": 97.6, "young_modulus_GPa": 248, "poisson_ratio": 0.27, "elastically_stable": true, "elastic_constants_GPa": {"C11": 409, "C12": 66.2, "C44": 65.8}, "density_g_per_cm3": 2.49, "hydrostatic_bulk_modulus_GPa": 180, "bulk_modulus_bounds_GPa": [180, 180], "shear_modulus_bounds_GPa": [87.3, 108], "universal_anisotropy_index": 1.2, "bulk_over_shear_modulus": 1.85, "young_moduli_along_x_y_z_GPa": [390, 390, 390], "linear_compressibilities_along_x_y_z_per_TPa": [1.85, 1.85, 1.85], "longitudinal_sound_speed_km_per_s": 11.2, "transverse_sound_speed_km_per_s": 6.26, "mean_sound_speed_km_per_s": 6.97, "debye_temperature_K": 1023, "minimum_lattice_thermal_conductivity_W_per_m_K": 3.2}, "measured": ["Measured on BeO (P63mc): Debye temperature 1173 K (approximate).", "Measured on BeO (P63mc): Debye temperature 1173 K.", "Measured on BeO (P63mc): Poisson's ratio 0.201 (isotropic average of measured elastic constants).", "Measured on BeO (P63mc): Poisson's ratio 0.26 (ceramic, 99.5% BeO).", "Measured on BeO (wurtzite, P63mc): Young's modulus 350 GPa (ceramic).", "Measured on BeO (wurtzite, P63mc): Young's modulus 310 GPa (ceramic, 298 K).", "Measured on BeO (P63mc): Young's modulus 310 GPa (ceramic, 98% BeO).", "Measured on BeO (bromellite, P63mc): bulk modulus 210 GPa.", "Measured on BeO (P63mc): bulk modulus 240 GPa.", "Measured on BeO (P63mc): density 3.01 g/cm³ (theoretical density).", "Measured on BeO (P63mc): density 3 g/cm³ (fiber).", "Measured on BeO (P63mc): density 3000 kg/m³ (300 K).", "Measured on BeO (P63mc): longitudinal speed of sound 12.4 km/s.", "Measured on BeO (P63mc): longitudinal speed of sound 11.5 km/s (density 2.84 g/cm3, not fully dense).", "Measured on BeO (wurtzite, P63mc): longitudinal speed of sound 12.391 km/s (298 K, Hill average from single-crystal constants, ultrasonic pulse).", "Measured on BeO (P63mc): shear modulus 168 GPa (isotropic average of measured elastic constants).", "Measured on BeO (bromellite, P63mc): shear modulus 161.8 GPa (ultrasonic).", "Measured on BeO (P63mc): shear modulus 145 GPa (ceramic, sample density 2.84 g/cm3, not fully dense).", "Measured on BeO (P63mc): transverse speed of sound 7280 m/s, or 7.28 km/s (porosity 0.006).", "Measured on BeO (ZnO structure, P63mc): transverse speed of sound 7.35 km/s (polycrystal).", "Measured on BeO (P63mc): transverse speed of sound 7.41 km/s (298 K)."], "ground_state": {"method": "r²SCAN", "program": "dft", "energy_above_hull_meV_per_atom": 114, "magnetic_order": "none"}, "notes_on_the_results": {"notes": ["The remaining notes are on the crystal's structure and ground state.", "The crystal lies 114 meV per atom above another structure of this formula, a measured one (COD 9008861) in space group P6_3mc."]}, "run_times": {"this_property": ["r²SCAN relaxation in a fixed cell for the elastic constants, 2 runs (12 atoms, 256 k-points, 4 steps): 9 to 11 s each on 16 vCPUs (Intel Xeon)."]}}